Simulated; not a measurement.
{"title": "Selective deposition: MoCl₅ [molybdenum pentachloride] on a layer of the inhibitor BuSH [butanethiol] on dried amorphous SiO₂, with strained, exposed Si and 1.4 free OH per nm²", "layer": {"each_molecule_binds_by": "BuSH → C₄H₉S* + H*", "molecules_in_the_full_cell": 1, "molecules_per_nm2": 0.7, "note": "The layer is taken as given here, whether or not it would form and last at a process's temperature."}, "notation": "A star marks what is bound to the surface, and an inhibitor's group is written as its formula in square brackets.", "series": [{"series": "Selective deposition: MoCl₅ [molybdenum pentachloride] on a layer of BuSH [butanethiol] on each surface", "what_changes": "the surface"}, {"series": "Selective deposition: each precursor on a layer of BuSH [butanethiol] on dried amorphous SiO₂, with strained, exposed Si and 1.4 free OH per nm²", "what_changes": "the precursor"}, {"series": "Selective deposition: MoCl₅ [molybdenum pentachloride] on a layer of each inhibitor on dried amorphous SiO₂, with strained, exposed Si and 1.4 free OH per nm²", "what_changes": "the inhibitor"}], "method": {"slab": "The slab was cut from a glass that the learned potential PET-MAD-S 1.6 quenched from the melt, and that r²SCAN+rVV10 relaxed to zero stress. Its lower part is held, and the cut bonds there are capped with H or OH. That potential chose which silanols to condense, and annealed the top, and r²SCAN+rVV10 then chose among several forms. Learned potentials proposed the layer's packing. For this record DFT relaxed all but the 34 held atoms of the slab's 110 (Si₂₉C₄H₁₈SO₅₈), in a periodic cell of 12.05 by 12.04 Å at 91° (1.45 nm²) that is 27.5 Å high.", "dft": "Plane-wave PAW DFT, with a cutoff of 540 eV (around which the plane waves fade out), the Γ point alone, Gaussian smearing of 0.01 eV and a dipole correction. Each gas is one molecule in a box, at the same cutoff. Structures were converged on r²SCAN+rVV10's own forces, to 0.05 eV/Å, or at worst 0.1, unless a doubt says otherwise, by our optimiser, in which a learned potential only chooses the next point. Each energy is then a single point with a search for lower electronic states, magnetic ones included. The values in HSE06-D3(BJ), optB88-vdW and rev-vdW-DF2 are such single points on r²SCAN+rVV10's structures, and not those methods' own minima or saddles.", "search": "The structures were proposed by the potential PET-MAD (PET-MAD-S 1.6, learned from r²SCAN without spin), with D3(BJ) added. For binding, the whole precursor was dropped on the layer from up to 32 starts, and the lowest were briefly annealed with the layer. A reaction's own start counts as bound too, unless the potential's way in to it has a hump that would hinder it. A lower start behind such a hump is noted, or listed as a reaction if it binds by over 1.8 eV. Each search's energies count from the lowest, in DFT, of a few forms of the layer alone, among them any lower one that it had itself made. These reactions were searched, unless a note says otherwise: the sort that is fastest on the clean face and up to two others, at the roomiest places that the layer leaves, and the likeliest of a few sorts of attack on the inhibitor. For each, the precursor was lowered into the layer from up to 32 starts, held with its bonds half made, and annealed. The lowest structures were climbed to saddles, or scanned along those bonds. Where the top was low, the precursor was also drawn back out by stages, to look for a higher point on its way in. DFT then converged the best path's top and its products, but didn't follow the path between them. A saddle has a negative curvature in DFT along the reacting bonds, and may have soft unstable motions besides. Where none was reached, the top is a structure that springs held, without the springs' energy, which can lie above or below the true saddle. Where the way in has a top too, the values are for the one whose free energy at 500 K is estimated to be higher, and each rate takes whichever is higher by its own method and temperature. A second learned potential also annealed some of the best structures, and its structure is used where DFT found that clearly lower. A lower pose or path, or another reaction altogether, may exist.", "states": "All of these are r²SCAN+rVV10's, unless a key names another method. An atom's number is its place in the cell, and a bonded neighbour is any atom within about 1.3 times the sum of the covalent radii, which at a saddle can be a mere contact. Energies count from the surface before the step, with any arriving gas far away. Atoms' moments are Hirshfeld's. A slab's gap and edges are those of the whole thin slab at its k-points, surface states and underside included, so they aren't the material's own. The dipole is the whole cell's, and is positive where its positive end is on top. The room above a site is the mean distance to the inhibitors' nearest heavy atom from points 1.5, 3 and 4.5 Å above it, each counted up to 6 Å. Positions are those of the precursor and the atoms that hold it, with the vacuum along +z.", "rates": "Rates are by transition-state theory, from each named method's energies on r²SCAN+rVV10's structures, with a value for each temperature. The spread is the range of the methods' logarithms. rev-vdW-DF2 and optB88-vdW are close kin, so their agreement shows little. Gases are ideal, with their translation, rigid rotation, symmetry number and spin. Calculated vibrations are r²SCAN+rVV10's harmonic ones, of the whole molecule and of the surface's light atoms that it engages. A small imaginary one counts as real, and any under 50 cm⁻¹ is raised to that. Vibrations from the clean face are r²SCAN+rVV10's harmonic ones for the same sort of state without the inhibitor, so they leave out any entropy that crowding takes. Estimated vibrations come from a rule of ours, which turns a gas's rigid motions into soft vibrations and is fitted to calculated ones, so their prefactors are only typical ones. On 919 calculated states, most of them outside that fit, it misses the free energy's thermal part by 12% on average (about 13-fold in a rate at 280 °C), and by far more with bulky ligands, so it's shifted to match a like calculated state where there is one. Every site is taken to cover 0.2 nm², to match the calculated one, to ignore its neighbours and to trap each molecule that strikes it while it's empty. Desorption follows from that by detailed balance. “At once” marks a constant over kT/h, about 10¹³ s⁻¹, where this theory fails and no spread is given. A reaction's rate is how fast an unreacted site is converted for good, if that were its only reaction. A product can fall back until its by-product leaves, or until a further step uses it up, which is assumed to take a second. Only the time that a site spends unreacted is counted, so a rate can exceed that step's. The rate includes the wait for a molecule, so it can't exceed the collisions, and methods that all reach that limit may still differ on the barrier. Tunnelling, other conformers and a weakly bound molecule's free gliding are left out, so the spread isn't the whole error. These are single steps on an ideal face, and not rates of growth."}, "known_errors": ["This method's transition states missed our check against measurements: r²SCAN+rVV10 put 18 of 19, mostly of small molecules on silicon and metals, lower against the gas than experiments do, and was off by 0.38 eV on average (76% of their mean size, or 3.7 decades in a rate at 250 °C), and rev-vdW-DF2 by 0.30 eV (59%). A second check judged r²SCAN+rVV10's mean errors by pass marks that we fixed beforehand. Its measurements are mostly of small molecules, and its desorptions mostly of weakly bound ones, near 200 K. The 55 free-energy barriers to desorption from metals were 22% off, mostly too high, which passes, but is no better than guessing one value for all (rev-vdW-DF2 was 30% off, mostly too low, and misses). Without Au and Ag r²SCAN+rVV10's error is 32%, which would miss. The 31 on bare oxides and graphite were 18% off, which passes (rev-vdW-DF2 was 29% off, and misses). The 20 prefactors of desorption were 1.5 decades off, mostly too high, which only just passes, but is no better than guessing one value for all. The 16 free-energy barriers to a first reaction on metals were 26% off, mostly too low, which misses (rev-vdW-DF2 was 26% off, mostly too low, and misses). The 14 free-energy barriers to a layer's decomposition on metals were 51% off, mostly too high, which misses, and is no better than guessing one value for all (rev-vdW-DF2 was 50% off, and misses). The worst was four times too high, in a perfect layer that left its fragments no free site, and 3 more layers gave no value. The 10 chances that a precursor reacts at a collision were 4.2 decades off, too high in 8, which misses, and is no better than guessing one value for all (rev-vdW-DF2 was 4.0 decades off, too high in 8, and misses). About half of those references are our estimates from the dose that saturates a face, whereas the calculation is for its best site. The 12 chances that H₂ or CH₄ reacts at a collision with a metal were 1.6 decades off, too high in 12, which passes (rev-vdW-DF2 was 1.0 decades off, too high in 10, and passes). The 43 full layers' densities were 27% off, which misses. On metals the outcome was right for 42 of 43 molecules that react on heating, and 18 of 27 that leave whole, which misses. Another 5 of its slowest cases hadn't ended. No rate was checked for a precursor of Mo, Ru or Hf, on a native oxide, or for any precursor on a layer.", "The layer is one packing in a small periodic cell, on an ideal slab, and a missing molecule repeats in every cell. A real layer has a range of gaps, and boundaries and dirt, and can spread aside to make room. A co-reactant can also change it, as by hydrolysing a silane's remaining ligands. So these numbers don't say whether a real film grows. No barrier in a layer has been checked against a measurement.", "Forty cases on layers were searched again, from another seed and with twice the effort. In r²SCAN+rVV10, 76 bound states moved by 0.06 eV on average (5% of the binding), and three were lower by 0.2 to 0.9 eV. 126 reactions' tops moved by 0.15 eV (13% of their mean distance from the gas's level): 12 were lower by 0.2 to 1.3 eV, and 14 higher by 0.2 to 1.0. So the fastest rate at 250 °C moved over a hundredfold on 17 of 75 faces. Both searches share their potentials and their rules for sites, and can miss the same path.", "Outside the rates, energies are electronic ones, extrapolated to no smearing, with no zero-point, thermal or entropy terms and no spin–orbit coupling. They hold for this slab and coverage, and the slab's size wasn't varied for this case.", "These are calculated steps on ideal slabs, and no forecast of whether or where a film grows, even where the methods agree. A rule that we built on such steps called 22 of 50 published cases of selective deposition rightly (44%), where always saying “no selectivity” gets 25.", "The dried SiO₂ slab isn't in its lowest form. The values here count from the slab as it was prepared, unless they say otherwise."], "doubts": ["This is one patch of 1.5 nm² of one glass, whose sites differ from each other and from other patches'. It has strained small rings, and hollows about 5 Å deep. Its two silanols are a vicinal pair, with no hydrogen bond. One top Si is strongly flattened, and may be unusually reactive."], "on_the_full_layer": {"the_layer_alone": {"room_above_the_roomiest_site_Å": 5.9, "gap_eV": {"r²SCAN+rVV10": 4.8, "HSE06-D3(BJ)": 5.6}, "band_edges_from_the_vacuum_eV": {"r²SCAN+rVV10": {"highest_filled": -6.79, "lowest_empty": -2.0}, "HSE06-D3(BJ)": {"highest_filled": -7.36, "lowest_empty": -1.76}}, "dipole_e_Å": -0.44}, "binding": {"value": {"quantity": "adsorption energy of the whole precursor, which is negative where it binds", "eV": {"r²SCAN+rVV10": -0.95, "HSE06-D3(BJ)": -1.04, "optB88-vdW": -0.98, "rev-vdW-DF2": -0.73}, "agreement": "The slab's 4 methods with dispersion agree on the sign, and span 0.31 eV, or 33% of r²SCAN+rVV10's value."}, "held_by": "bonding of its Mo to the face's O, hydrogen bonding of its Cl to the face's H and hydrogen bonding of its Cl to an inhibitor's H", "shortest_distances_Å": {"its Cl to an inhibitor's H": 2.39, "its Cl to the face's H": 2.21, "its Mo to the face's O": 2.27}, "height_of_its_Mo_above_the_undisturbed_layer's_highest_heavy_atom_Å": 0.7, "bader_charge_of_the_bound_molecule_e": -0.05}, "reactions": [{"sort": "scission of its Mo–Cl bond", "equation": "MoCl₅ → MoCl₄* + Cl*", "outcome": "DFT converged a saddle, which in the learned potential leads from the whole precursor to the products. On the way in between the inhibitors, the potential found no hump that lay above both its own top of the reaction and a level 1.1 eV under the gas.", "values": [{"quantity": "energy of the saddle, from the layer and the gas apart", "eV": {"r²SCAN+rVV10": 0.0, "HSE06-D3(BJ)": -0.01, "optB88-vdW": -0.05, "rev-vdW-DF2": 0.16}, "agreement": "The slab's 4 methods with dispersion disagree on the sign, and span 0.21 eV."}, {"quantity": "barrier, from the bound precursor to the saddle", "eV": {"r²SCAN+rVV10": 0.95, "HSE06-D3(BJ)": 1.04, "optB88-vdW": 0.93, "rev-vdW-DF2": 0.89}, "agreement": "The slab's 4 methods with dispersion span 0.15 eV, or 16% of r²SCAN+rVV10's value."}, {"quantity": "reaction energy with all the products on the surface, from the layer and the gas apart", "eV": {"r²SCAN+rVV10": -1.32, "HSE06-D3(BJ)": -1.54, "optB88-vdW": -1.26, "rev-vdW-DF2": -1.04}, "agreement": "The slab's 4 methods with dispersion agree on the sign, and span 0.50 eV, or 38% of r²SCAN+rVV10's value."}], "states": [{"state": "the reaction's top", "energy_eV": 0.0, "lengths_Å": {"Mo111–O80": 2.08, "Cl114–Si79": 2.49, "Mo111–Cl114": 2.56, "O80–Si79": 1.99}, "height_of_its_Mo_above_the_undisturbed_layer's_highest_heavy_atom_Å": 0.7, "bonded_neighbours_Å": {"Si79": "O70 1.63, O94 1.64, O68 1.64, O80 1.99, Cl114 2.49", "O80": "Si75 1.69, Si79 1.99, Mo111 2.08", "Mo111": "O80 2.08, Cl112 2.23, Cl113 2.26, Cl115 2.29, Cl116 2.34, Cl114 2.56", "Cl114": "Si79 2.49, Mo111 2.56"}, "bader_charges_e": {"Si79": 3.25, "O80": -1.5, "Mo111": 2.13, "Cl114": -0.63}, "moments_muB": {"cell": 1.0, "Mo111": 0.94}, "gap_eV": {"r²SCAN+rVV10": 0.65, "HSE06-D3(BJ)": 1.26}, "dipole_e_Å": -0.4}, {"state": "the products on the surface", "energy_eV": -1.32, "lengths_Å": {"Mo111–O80": 1.79, "Cl114–Si79": 2.05, "Mo111–Cl114": 4.21, "O80–Si79": 3.58}, "height_of_its_Mo_above_the_undisturbed_layer's_highest_heavy_atom_Å": 1.4, "bonded_neighbours_Å": {"Si79": "O70 1.60, O94 1.61, O68 1.63, Cl114 2.05", "O80": "Si75 1.67, Mo111 1.79", "Mo111": "O80 1.79, Cl112 2.26, Cl113 2.27, Cl115 2.30, Cl116 2.34", "Cl114": "Si79 2.05"}, "bader_charges_e": {"Si79": 3.28, "O80": -1.24, "Mo111": 2.22, "Cl114": -0.78}, "moments_muB": {"cell": 1.0, "Mo111": 0.79}, "gap_eV": {"r²SCAN+rVV10": 1.0, "HSE06-D3(BJ)": 1.87}, "dipole_e_Å": -0.64}], "positions_Å": {"the reaction's top": "O68 11.59 6.35 13.23; O70 9.74 5.44 14.86; Si75 13.22 8.55 14.41; Si79 11.12 6.29 14.81; O80 12.21 7.79 15.54; O94 12.16 5.28 15.58; Mo111 11.10 8.72 17.03; Cl112 9.30 9.83 17.75; Cl113 12.53 8.57 18.77; Cl114 9.70 8.33 14.92; Cl115 12.19 10.65 16.45; Cl116 10.31 6.62 17.68"}}, {"sort": "an attack at the S that anchors the inhibitor, with a ligand going to the face's Si", "equation": "[C₄H₉S]* + MoCl₅ → Cl* + [C₄H₉S]MoCl₄", "outcome": "DFT converged a saddle, which in the learned potential leads from the whole precursor to the products. On the way in between the inhibitors, the potential found no hump that lay above both its own top of the reaction and a level 1.1 eV under the gas.", "doubts": ["Some of these results are doubtful; see the notes after them."], "values": [{"quantity": "energy of the saddle, from the layer and the gas apart", "eV": {"r²SCAN+rVV10": 0.05, "HSE06-D3(BJ)": -0.1, "optB88-vdW": -0.06, "rev-vdW-DF2": 0.07}, "agreement": "The slab's 4 methods with dispersion disagree on the sign, and span 0.17 eV, about a value near zero."}, {"quantity": "barrier, from the bound precursor to the saddle", "eV": {"r²SCAN+rVV10": 0.99, "HSE06-D3(BJ)": 0.94, "optB88-vdW": 0.92, "rev-vdW-DF2": 0.8}, "agreement": "The slab's 4 methods with dispersion span 0.19 eV, or 19% of r²SCAN+rVV10's value."}, {"quantity": "reaction energy with all the products on the surface, from the layer and the gas apart", "eV": {"r²SCAN+rVV10": -1.03, "HSE06-D3(BJ)": -1.11, "optB88-vdW": -1.01, "rev-vdW-DF2": -0.93}, "agreement": "The slab's 4 methods with dispersion agree on the sign, and span 0.18 eV, or 17% of r²SCAN+rVV10's value."}, {"quantity": "reaction energy with its last product in the gas, from the layer and the gas apart", "eV": {"r²SCAN+rVV10": -0.37, "HSE06-D3(BJ)": -0.31, "optB88-vdW": -0.19, "rev-vdW-DF2": -0.35}, "agreement": "The slab's 4 methods with dispersion agree on the sign, and span 0.18 eV, or 49% of r²SCAN+rVV10's value."}], "states": [{"state": "the reaction's top", "energy_eV": 0.05, "lengths_Å": {"Mo111–S100": 2.36, "Cl112–Si71": 2.21, "Mo111–Cl112": 2.81, "S100–Si71": 2.85}, "height_of_its_Mo_above_the_undisturbed_layer's_highest_heavy_atom_Å": 1.9, "bonded_neighbours_Å": {"Si71": "O78 1.62, O65 1.63, O66 1.63, Cl112 2.21", "S100": "C99 1.82, Mo111 2.36", "Mo111": "Cl116 2.20, Cl115 2.30, Cl113 2.30, Cl114 2.30, Cl112 2.81, S100 2.36", "Cl112": "Si71 2.21, Mo111 2.81"}, "bader_charges_e": {"Si71": 3.21, "S100": -0.38, "Mo111": 1.99, "Cl112": -0.71}, "moments_muB": {"cell": 1.0, "Mo111": 0.82}, "gap_eV": {"r²SCAN+rVV10": 0.71, "HSE06-D3(BJ)": 1.87}, "dipole_e_Å": -0.5}, {"state": "the products on the surface", "energy_eV": -1.03, "lengths_Å": {"Mo111–S100": 2.23, "Cl112–Si71": 2.02, "Mo111–Cl112": 4.35, "S100–Si71": 5.61}, "height_of_its_Mo_above_the_undisturbed_layer's_highest_heavy_atom_Å": 2.8, "bonded_neighbours_Å": {"Si71": "O65 1.60, O78 1.62, O66 1.64, Cl112 2.02", "S100": "C99 1.83, Mo111 2.23", "Mo111": "S100 2.23, Cl116 2.25, Cl115 2.26, Cl113 2.30, Cl114 2.36", "Cl112": "Si71 2.02"}, "bader_charges_e": {"Si71": 3.29, "S100": -0.2, "Mo111": 1.94, "Cl112": -0.78}, "moments_muB": {"cell": 1.0, "Mo111": 0.79}, "gap_eV": {"r²SCAN+rVV10": 0.77, "HSE06-D3(BJ)": 1.91}, "dipole_e_Å": -0.51}, {"state": "the surface without what leaves", "energy_eV": -0.37, "lengths_Å": {"Cl112–Si71": 2.02}, "bonded_neighbours_Å": {"Si71": "O65 1.60, O78 1.61, O66 1.64, Cl112 2.02", "Cl112": "Si71 2.02"}, "bader_charges_e": {"Si71": 3.3, "Cl112": -0.78}, "gap_eV": {"r²SCAN+rVV10": 6.2, "HSE06-D3(BJ)": 7.31}, "dipole_e_Å": -0.33}], "notes_on_the_results": {"doubts": ["Its saddle is so flat that the precursor's and the reacting atoms' vibrations show no unstable mode, so it may be only a shoulder."]}}], "rates": {"celsius": [250, 400, 550], "gas_pressure_Pa": 10, "log10_collisions_with_a_site_per_second": [4.1, 4.1, 4.0], "the_whole_molecule": {"vibrations": "estimated", "entropy_of_adsorption_J_per_mol_K_at_400_C_and_1_bar": -203, "desorption": {"log10_prefactor_per_second_at_400_C": 18.5, "arrhenius_activation_energy_eV_at_400_C": {"r²SCAN+rVV10": 0.87, "optB88-vdW": 0.9, "HSE06-D3(BJ)": 0.97}, "log10_rate_constant_per_second": {"r²SCAN+rVV10": [10.0, 11.9, 13.1], "rev-vdW-DF2": [12.1, "at once", "at once"], "optB88-vdW": [9.7, 11.7, 12.9], "HSE06-D3(BJ)": [9.1, 11.2, 12.5], "spread": [3.0, null, null]}}, "log10_share_of_sites_taken_if_it_did_not_react": {"r²SCAN+rVV10": [-5.9, -7.8, -9.1], "rev-vdW-DF2": [-8.0, -9.5, -10.4], "optB88-vdW": [-5.6, -7.6, -8.9], "HSE06-D3(BJ)": [-5.0, -7.1, -8.5], "spread": [3.0, 2.4, 1.9]}}, "reactions": [{"equation": "MoCl₅ → MoCl₄* + Cl*", "note": "By r²SCAN+rVV10 at 400 °C its product mostly falls back, so its rate rests on the assumed further step, and would be higher if that is quicker.", "vibrations": "calculated and from the clean face and estimated", "over_its_transition_state_from_the_bound_molecule": {"log10_prefactor_per_second_at_400_C": 13.2, "arrhenius_activation_energy_eV_at_400_C": {"r²SCAN+rVV10": 1.01, "rev-vdW-DF2": 0.95, "optB88-vdW": 0.98, "HSE06-D3(BJ)": 1.1}, "log10_rate_constant_per_second": {"r²SCAN+rVV10": [3.5, 5.7, 7.1], "rev-vdW-DF2": [4.1, 6.1, 7.4], "optB88-vdW": [3.7, 5.8, 7.2], "HSE06-D3(BJ)": [2.7, 5.0, 6.5], "spread": [1.4, 1.1, 0.9]}}, "log10_reverse_rate_constant_per_second": {"r²SCAN+rVV10": [-0.5, 2.3, 4.1], "rev-vdW-DF2": [0.6, 3.1, 4.8], "optB88-vdW": [0.6, 3.1, 4.7], "HSE06-D3(BJ)": [-2.6, 0.7, 2.7], "spread": [3.2, 2.4, 2.1]}, "log10_rate_of_first_reaching_its_product_per_site_per_second": {"r²SCAN+rVV10": [-2.4, -2.2, -2.0], "rev-vdW-DF2": [-3.9, -3.4, -3.0], "optB88-vdW": [-1.9, -1.8, -1.7], "HSE06-D3(BJ)": [-2.3, -2.1, -2.0], "spread": [2.0, 1.6, 1.3]}, "log10_rate_per_site_per_second_if_it_were_the_only_reaction": {"r²SCAN+rVV10": [-2.5, -4.4, -6.1], "rev-vdW-DF2": [-4.6, -6.5, -7.8], "optB88-vdW": [-2.5, -4.9, -6.4], "HSE06-D3(BJ)": [-2.3, -2.9, -4.7], "spread": [2.3, 3.6, 3.1]}}, {"equation": "[C₄H₉S]* + MoCl₅ → Cl* + [C₄H₉S]MoCl₄, where the inhibitor's group is in square brackets", "vibrations": "estimated", "over_its_transition_state_from_the_bound_molecule": {"log10_prefactor_per_second_at_400_C": 13.2, "arrhenius_activation_energy_eV_at_400_C": {"r²SCAN+rVV10": 1.05, "rev-vdW-DF2": 0.86, "optB88-vdW": 0.98, "HSE06-D3(BJ)": 1.0}, "log10_rate_constant_per_second": {"r²SCAN+rVV10": [3.1, 5.3, 6.8], "rev-vdW-DF2": [4.9, 6.8, 8.0], "optB88-vdW": [3.8, 5.9, 7.2], "HSE06-D3(BJ)": [3.6, 5.7, 7.1], "spread": [1.8, 1.5, 1.2]}}, "log10_reverse_rate_constant_per_second": {"r²SCAN+rVV10": [2.3, 4.7, 6.3], "rev-vdW-DF2": [3.0, 5.3, 6.7], "optB88-vdW": [3.5, 5.6, 7.0], "HSE06-D3(BJ)": [3.0, 5.2, 6.7], "spread": [1.2, 0.9, 0.7]}, "desorption_of_its_by_product": "at once", "log10_chance_that_a_colliding_molecule_reacts_before_it_leaves": {"r²SCAN+rVV10": [-7.0, -6.6, -6.3], "rev-vdW-DF2": [-7.2, -6.8, -6.5], "optB88-vdW": [-5.9, -5.8, -5.7], "HSE06-D3(BJ)": [-5.5, -5.5, -5.4], "spread": [1.7, 1.3, 1.1]}, "log10_rate_per_site_per_second_if_it_were_the_only_reaction": {"r²SCAN+rVV10": [-2.8, -2.5, -2.3], "rev-vdW-DF2": [-3.0, -2.7, -2.4], "optB88-vdW": [-1.8, -1.7, -1.6], "HSE06-D3(BJ)": [-1.4, -1.4, -1.4], "spread": [1.6, 1.3, 1.0]}}]}}, "run_times": ["annealing of the layer with the learned potential PET-MAD and D3(BJ) (110 atoms): 317 s on 16 vCPUs (AMD EPYC).", "search for the precursor's poses on the layer with the learned potential PET-MAD and D3(BJ) (116 atoms): 536 s on 16 vCPUs (Intel Xeon).", "search for the precursor's reaction in the layer with the learned potential PET-MAD and D3(BJ), 2 runs (116 atoms): 1,499 to 2,590 s each on 16 vCPUs (AMD EPYC, Intel Xeon).", "r²SCAN+rVV10 relaxation of a molecule in the DFT code, with the learned potential PET-MAD choosing the steps (6 atoms): 104 s on 8 vCPUs (AMD EPYC).", "r²SCAN+rVV10 single point of a molecule in the DFT code, with a search for lower electronic states (6 atoms): 59 s on 8 vCPUs (AMD EPYC).", "r²SCAN+rVV10 relaxation, with the learned potential PET-MAD choosing the steps, 11 runs (97 to 116 atoms): 37 to 997 s each on 16 vCPUs (AMD EPYC, Intel Xeon).", "anneals by molecular dynamics, and relaxations with a learned potential, and not DFT, 4 runs (116 atoms): 117 to 167 s each on one shared H100.", "r²SCAN+rVV10 single point, with a search for lower electronic states, 7 runs (97 to 116 atoms): 57 to 392 s each on 16 vCPUs (AMD EPYC, Intel Xeon).", "r²SCAN+rVV10 search for a saddle in the DFT code, with the learned potential PET-MAD choosing the steps, 2 runs (116 atoms): 208 to 655 s each on 16 vCPUs (AMD EPYC, Intel Xeon).", "r²SCAN+rVV10 relaxation of a molecule in the DFT code, with the learned potential PET-MAD choosing the steps (19 atoms): 378 s on 16 vCPUs (Intel Xeon).", "r²SCAN+rVV10 single point of a molecule in the DFT code, with a search for lower electronic states (19 atoms): 184 s on 16 vCPUs (Intel Xeon).", "rev-vdW-DF2 single point, with a search for lower electronic states (110 atoms): 58 s on 16 vCPUs (AMD EPYC).", "optB88-vdW single point, with a search for lower electronic states (110 atoms): 40 s on 16 vCPUs (AMD EPYC).", "HSE06-D3(BJ) single point, with a search for lower electronic states (110 atoms): 369 s on 16 vCPUs (Intel Xeon).", "rev-vdW-DF2 single point of a molecule in the DFT code, with a search for lower electronic states (6 atoms): 35 s on 8 vCPUs (AMD EPYC).", "optB88-vdW single point of a molecule in the DFT code, with a search for lower electronic states (6 atoms): 36 s on 8 vCPUs (AMD EPYC).", "HSE06-D3(BJ) single point of a molecule in the DFT code, with a search for lower electronic states (6 atoms): 16 s on one H200.", "rev-vdW-DF2 single point of a molecule in the DFT code, with a search for lower electronic states (19 atoms): 78 s on 16 vCPUs (Intel Xeon).", "optB88-vdW single point of a molecule in the DFT code, with a search for lower electronic states (19 atoms): 43 s on 16 vCPUs (AMD EPYC).", "HSE06-D3(BJ) single point of a molecule in the DFT code, with a search for lower electronic states (19 atoms): 195 s on 16 vCPUs (Intel Xeon).", "rev-vdW-DF2 single points on 6 structures in the DFT code, with a search for lower electronic states (116 atoms): 545 s on 16 vCPUs (AMD EPYC).", "optB88-vdW single points on 6 structures in the DFT code, with a search for lower electronic states (116 atoms): 1,095 s on 16 vCPUs (AMD EPYC).", "HSE06-D3(BJ) single points on 6 structures in the DFT code, with a search for lower electronic states (116 atoms): 6,116 s on 16 vCPUs (Intel Xeon).", "r²SCAN+rVV10 force constants by finite differences in the DFT code, 4 runs (110 to 116 atoms): 216 to 3,754 s each on 16 vCPUs (AMD EPYC, Intel Xeon).", "r²SCAN+rVV10 force constants by finite differences in the DFT code (6 atoms): 446 s on 8 vCPUs (AMD EPYC)."]}